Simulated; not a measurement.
{"formula": "GeS", "space_group": "P2_1/m", "property": "point defect", "of": {"defect": "Ga on Ge's site"}, "method": {"name": "HSE06 supercell at one k-point, with the atoms held where r²SCAN+rVV10 left them after a search in PBEsol, and corrected for its size", "program": "VASP 6.6.1, with our DFT code for the band gap and the permittivities, our DFT code for the step to the valence-band top, and pydefect 0.10.1 for the correction", "known_error": "Twenty donors' levels were 0.13 eV from measured ones on average, but the eight deeper than 0.1 eV were 0.3 off and the worst 1.2. Any check of this hybrid's levels against measurement, here or in the notes, used r²SCAN's step from the supercell's highest filled level to the valence-band top. None was repeated with the hybrid's own step, which is used here. That step is calculated in our DFT code, and is taken to be the same in VASP."}, "notes": ["Charges from +1 to −1 were calculated, in a supercell of 48 atoms whose images lie 10.6 Å apart. There, at one mean-value k-point, away from Γ, VASP relaxed nine defect structures with PBEsol, and then, with r²SCAN+rVV10, the best at each charge that the defect held. A relaxation stops, often at its first step in the second functional, once it is predicted to gain under 4 meV more in the first or 8 meV in the second, and that gain is counted. One that runs out of steps may have up to 50 meV left. The size correction (after Kumagai and Oba) uses a static permittivity of 10 to 40 by axis.", "Only the nearest neighbours are listed, so longer bonds may be left out."], "caution": "Some of these results are doubtful; see the notes after them.", "structure": {"cell": {"a": 4.495, "b": 3.636, "c": 5.639, "beta": 110.66}, "sites": [["Ge", "2e", 0.2421, 0.25, 0.389], ["S", "2e", 0.1326, 0.25, 0.7771]], "relaxed_in": "r²SCAN+rVV10", "starting_structure": "a calculated one from the Alexandria database"}, "values": {"host_band_gap_eV": 0.47, "stable_charges": [1, 0, -1], "transition_levels": [{"charges": "+1/0", "above_valence_band_eV": 0.07, "below_conduction_band_eV": 0.39}, {"charges": "0/-1", "above_valence_band_eV": 0.11, "below_conduction_band_eV": 0.36}]}, "ground_state": {"method": "r²SCAN+rVV10", "program": "our DFT code", "energy_above_hull_meV_per_atom": 50, "magnetic_order": "none"}, "notes_on_the_results": {"notes": ["The perfect crystal gains by a distortion that a defect or a carrier set off in another calculation, so it is probably unstable at 0 K, and these numbers are for the undistorted form.", "VASP then ran HSE06 on three of the defect's structures and on the perfect cell, with the atoms held. Those are the states that were stable in r²SCAN or might become so, and the hybrid hasn't tested any other charge. The valence-band top is the perfect cell's highest level, moved by HSE06's own step from its k-point to the true top, and the gap of 0.5 eV is HSE06's by our DFT code. The step from the perfect cell's highest filled level to the valence-band top is 0.65 eV, by two HSE06 runs in our DFT code on r²SCAN+rVV10's structures: the perfect supercell at its one k-point, and the crystal's own cell on a k-mesh. Having only one k-point shifts that level, usually downwards through the exact exchange, and counting the step from it cancels that error.", "As the Fermi level rises through the gap, the defect's charge goes from +1 to 0, then −1. (+1/0) lies 0.07 eV above the valence-band top and 0.39 eV below the conduction-band bottom. (0/−1) lies 0.11 eV above the valence-band top and 0.36 eV below the conduction-band bottom.", "Counting from the valence-band top, the study from r²SCAN+rVV10's energies, in the same gap, has (0/−1) at 0.05 eV.", "At a charge of −1, it has 3 S at 2.46 to 2.54 Å and 2 Ge at 2.68 to 2.74 Å, where Ge had 3 S at 2.42 Å and 2 Ge at 2.86 Å. At a charge of 0, with one unpaired electron and 60% of the atoms' spin on one Ga, two S and two Ge, it has 3 S at 2.39 to 2.43 Å and 2 Ge at 2.73 to 2.78 Å, where Ge had 3 S at 2.42 Å and 2 Ge at 2.86 Å. At a charge of +1, it has 3 S at 2.31 to 2.39 Å and 2 Ge at 2.76 to 2.81 Å, where Ge had 3 S at 2.42 Å and 2 Ge at 2.86 Å, and lies 0.4 Å off the site.", "The charge 0 is stable by only 0.02 eV, which is within this method's error, so it may not be stable at all. The level (+1/0) lies so near the valence-band top that the charge +1 may not be stable.", "The remaining notes are on the crystal's structure and ground state.", "Another structure of this formula, a measured one (COD 2107064) in space group Pnma, whose strongest bonds, judged by their lengths, form layers, lies 30 meV per atom below the crystal.", "In r²SCAN+rVV10, a gap as narrow as this crystal's is often half the real one, or less."]}, "run_times": {"this_property": ["Our DFT code, r²SCAN single point, 2 runs (4 atoms): 4 s (96 k-points) and 8 s (420 k-points) on 4 vCPUs (AMD EPYC).", "Our DFT code, r²SCAN single point with band energies, 4 runs (4 atoms, 270 k-points): from 5 s (bands at 20 k-points) to 10 s (bands at 390 k-points) on 4 vCPUs (AMD EPYC), summing to 29 s.", "Our DFT code, HSE06 single point with band energies, 3 runs (4 atoms, 180 k-points): from 54 s (bands at 5 k-points) to 69 s (bands at 10 k-points) on 16 vCPUs (AMD EPYC), summing to 3.0 min.", "Our DFT code, r²SCAN single point with band energies (4 atoms, 200 k-points, bands at 4 k-points): 6 s on 4 vCPUs (AMD EPYC).", "Our DFT code, r²SCAN DFPT Γ-point phonons, permittivity and Born charges with their ground state (4 atoms, 420 k-points, further k-points of its own for the field's response): 32 s on 16 vCPUs (AMD EPYC).", "pydefect, finite-size charge corrections, 10 runs: 2 to 3 s each on 4 vCPUs, summing to 22 s.", "Our DFT code, HSE06 single point of the perfect supercell for the step to the valence-band top (48 atoms, 1 k-point): 17 s on 16 vCPUs (Intel Xeon).", "Our DFT code, HSE06 single point with band edges for the step to the valence-band top (4 atoms, 210 k-points): 6 s on 16 vCPUs (Intel Xeon).", "Its runs, timed or not, include those on the perfect crystal, and the semilocal search for the defect's structures."]}}